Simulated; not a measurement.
{"formula": "Na5AuO2Se", "space_group": "P4/mmm", "property": "Bader charges", "method": {"name": "r²SCAN, with Bader's analysis of the density", "program": "our DFT code", "known_error": "In our tests on over 100 crystals, our DFT code's and VASP's mean charges of an element differed by 0.01 e in the median, and by about 0.3 e at most, in perchlorates, where our DFT code's match a calculation with all the electrons."}, "notes": ["A Bader charge is not an oxidation state: in a salt it's usually smaller, and in an alloy it also counts how the atoms share the space.", "Our own script averages the atoms' charges, and gives any maximum of the density on a bond between two like atoms of a non-metal or metalloid to those atoms.", "The values leave out spin–orbit coupling.", "The remaining notes are on the crystal's structure and ground state.", "In our tests on compounds of Rh, Ir, Pd, Pt or Au with oxygen or a halogen, the gap in r²SCAN was typically 30 to 50% narrower than HSE06's, which may itself be too wide.", "With spin–orbit coupling a gap in r²SCAN is usually too narrow, so it needn't be nearer the real one than the gap without."], "structure": {"cell": {"a": 4.587, "c": 8.522}, "sites": [["Na", "1a", 0, 0, 0], ["Na", "4i", 0, 0.5, 0.238], ["Au", "1b", 0, 0, 0.5], ["O", "2g", 0, 0, 0.2653], ["Se", "1c", 0.5, 0.5, 0]], "relaxed_in": "r²SCAN", "starting_structure": "a calculated one, made by putting other elements into a structure from the Materials Project or the Crystallography Open Database and relaxing it with the learned potential PET-OMat"}, "values": {"mean_charges_e": {"Na": 0.85, "Au": 0.04, "O": -1.31, "Se": -1.64}, "mean_basin_volumes_Å3": {"Na": 9.8, "Au": 42.2, "O": 17.4, "Se": 48.4}}, "ground_state": {"method": "r²SCAN", "program": "our DFT code", "energy_above_hull_meV_per_atom": 0, "magnetic_order": "none"}, "notes_on_the_results": {"notes": ["The basins leave out 3% of the cell, where the density is under 0.001 electrons per bohr³."]}, "run_times": {"this_property": ["Our DFT code, r²SCAN single point with Bader charges (9 atoms, 192 k-points): 11 s on 4 vCPUs (Intel Xeon)."]}}